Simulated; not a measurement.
{"step": "Si–N + H₂O → Si–OH + H–N", "site": "one of the stack's own Si–N bonds", "place": "1.1 Å into the amorphous Si₃N₄ from interface 2, the N face, (000-1), of Al₀.₂₅Ga₀.₇₅N under Si₃N₄", "stack": "Si₃N₄ on the polar faces of Al₀.₂₅Ga₀.₇₅N", "series": ["the reactions of one bond (at Si188–N274, one of the stack's own Si–N bonds) in a stack of Si₃N₄ on the polar faces of Al₀.₂₅Ga₀.₇₅N, by the reagent"], "model": "The clean cell has 292 atoms and is 11.5 × 11.5 Å in the plane. It repeats 12 Å of Al₀.₂₅Ga₀.₇₅N and 11 Å of amorphous Si₃N₄, with no vacuum. In the plane the Al₀.₂₅Ga₀.₇₅N has r²SCAN's lattice constant of GaN (a = 3.184 Å). About a quarter of each plane's cations are Al, at random, but its band edges are an ordered alloy's. The film is one small network of about 3.0 g/cm³, which stands in for the glass. 10% of its atoms are H, which its band edges and permittivity leave out. Interface 1 has ten Ga–N and three Al–N bonds to the film. Interface 2 has seven N–Si bonds to the film, with three threefold N atoms left unbonded to it. Both faces' bonding was chosen by counting electrons, to fill every bond and to offset the crystal's polarisation. In r²SCAN the highest filled level, which lies mostly on N in the film, is 0.5 eV over the channel's valence edge. The cell has one twofold N atom, five fourfold N atoms and one fivefold Si atom. The cell has the bonds of a model of Si₃N₄ on the polar faces of GaN. That is one of 48 networks that were annealed by switching bonds under a model of springs, with 21 H atoms on chosen sorts of site. The learned potential PET-MAD relaxed the lowest, and r²SCAN chose among eight for a low energy, a clean gap, a small field in the channel and a usual density. The cell was aged until 47 anneals and pushes with PET-MAD proposed nothing that r²SCAN put 0.01 eV lower. r²SCAN then relaxed its atoms and its period. A real interface has many local structures, and this is only one.", "method": "Plane-wave PAW DFT in our DFT code, with waves that fade out about a cutoff of 510 eV and end at 561, the one k-point (¼, ¼, ¼) and 0.01 eV of Gaussian smearing. A model of springs sketched routes for this step, with its possible partners and the sides from which they meet. PET-MAD and another learned potential followed those, and proposed 1 route. The meta-GGA r²SCAN took a single point at each one's top, and relaxed the ends of each, with all atoms free in a fixed lattice. It ran a climbing-image nudged elastic band of five inner images on 1 of them. The screened hybrid HSE06 then relaxed that route's ends and band again. The values in the double range-separated hybrid HISS are single points on HSE06's structures. The values in r²SCAN+rVV10 and the GGA RPBE are single points on r²SCAN's structures. The periodic images of each stage's fitted dipole are removed by this study's own model of layered dielectrics. Every functional's start, top and end were solved with a search for lower electronic states. This is one step at one site of one model, and another mechanism can be lower. The energies have no vibrations, tunnelling or temperature.", "known_errors": "Against 10 measured activation energies of H₂'s reaction with dangling bonds and of the H's loss, with zero-point terms, HSE06 was 0.35 eV off on average (16% of their size). That missed our marks, but beat predicting no change between like cases. The others' mean misses were: HISS 0.36 eV (17%), r²SCAN 0.39 eV (18%). At the Si and Ge of a channel, its barriers counted from H₂ in the gas were on average 0.33 eV too low (21%), and its energies to free an H atom 0.48 eV too high (18%). Some of the measured barriers count from H₂ dissolved in the oxide, which could move that first error by 0.1 eV (6%) either way. Those are all in Si, SiGe, SiC or SiO₂, and no other material's, passivant's or step's energy was checked. In 162 cases drawn at random, a wider search from another seed found a top over 0.1 eV lower in r²SCAN for 11, by up to 1.05 eV (65% of its barrier). In 124 cases, VASP's r²SCAN barrier on the same structures differed by 0.01 eV on average (0.9%).", "notes": ["In HSE06 and r²SCAN the step between the relaxed ends differs from its name, as N9–Si221 also breaks, Si192–O293 also forms and Si221–N274 also forms.", "In HSE06 and r²SCAN the program warned that an end may lie above its minimum, which would make the barrier from it too low.", "In HSE06 and r²SCAN an atom over 5 Å away moves by over 0.4 Å between the ends, so the energies may include a change in the stack itself.", "In HSE06 the path passes a well of at least 1.31 eV, so it is more than one step, and only one of its tops was climbed.", "In HSE06 the path dips at least 1.31 eV under its end on that side of the top, so the barrier from that dip is higher.", "In r²SCAN the path passes a well of at least 1.21 eV, so it is more than one step, and only one of its tops was climbed.", "In r²SCAN the path dips at least 1.21 eV under its end on that side of the top, so the barrier from that dip is higher."], "conventions": "The reaction energy is the end's less the start's. Each is this route's own local minimum, with the reactants or the products side by side, and their lowest form can lie well under it. Atoms keep their numbers in the clean stack, but for added ones and the site's own H, which follow those, and z runs across the layers. Each near atom is given in one periodic image, so a bond may cross the cell's edge. An IAO charge is an atom's charge in our DFT code's intrinsic atomic orbitals.", "bonds_in_HSE06": {"broken": ["N9–Si221", "Si188–N274", "O293–H295"], "formed": ["Si188–O293", "Si192–O293", "Si221–N274", "N274–H295"]}, "barrier_eV": {"HSE06": 1.85, "HISS": 1.9, "r²SCAN": 1.93, "r²SCAN+rVV10": 1.93, "RPBE": 2.0}, "reverse_barrier_eV": {"HSE06": 2.05, "HISS": 2.36, "r²SCAN": 2.01, "r²SCAN+rVV10": 1.97, "RPBE": 1.56}, "reaction_energy_eV": {"HSE06": -0.2, "HISS": -0.46, "r²SCAN": -0.09, "r²SCAN+rVV10": -0.04, "RPBE": 0.44}, "eV over the neutral site alone and H₂O in the gas": {"start": {"HSE06": 0.1, "HISS": -0.04, "r²SCAN": -0.13, "r²SCAN+rVV10": -0.39, "RPBE": 0.74}, "top": {"HSE06": 1.95, "HISS": 1.86, "r²SCAN": 1.79, "r²SCAN+rVV10": 1.54, "RPBE": 2.74}, "end": {"HSE06": -0.1, "HISS": -0.5, "r²SCAN": -0.22, "r²SCAN+rVV10": -0.43, "RPBE": 1.18}}, "agreement_of_the_functionals": {"spread_of_the_barrier": "0.15 eV, or 8% of HSE06's barrier", "all_give_the_reaction_energy_one_sign": false}, "paths": {"HSE06": {"distance_along_it_angstrom": [0.0, 2.59, 5.37, 7.45, 10.11, 12.29, 14.21], "uncorrected_energy_eV": [0.0, 0.27, 1.86, 0.89, 0.23, -1.51, -0.19], "lengths_angstrom": {"N9–Si221": [1.9, 1.9, 1.9, 1.94, 1.97, 2.59, 2.68], "Si188–N274": [1.83, 1.83, 1.91, 2.39, 3.21, 3.52, 3.63], "Si188–O293": [4.96, 3.98, 2.04, 1.66, 1.59, 1.6, 1.66], "Si192–O293": [5.02, 4.28, 2.91, 2.93, 2.48, 1.74, 2.19], "Si221–N274": [3.5, 3.51, 3.45, 3.14, 2.61, 1.88, 1.93], "N274–H295": [4.46, 3.83, 2.63, 2.44, 1.03, 1.05, 1.06], "O293–H295": [0.96, 0.97, 1.01, 0.98, 1.58, 2.49, 2.61]}}, "r²SCAN": {"distance_along_it_angstrom": [0.0, 2.4, 5.33, 7.42, 10.0, 12.05, 13.92], "uncorrected_energy_eV": [0.0, 0.26, 1.93, 0.95, 0.32, -1.3, -0.09], "lengths_angstrom": {"N9–Si221": [1.9, 1.9, 1.9, 1.94, 1.97, 2.33, 2.61], "Si188–N274": [1.83, 1.83, 1.92, 2.41, 3.2, 3.46, 3.61], "Si188–O293": [4.93, 4.07, 2.02, 1.67, 1.6, 1.6, 1.67], "Si192–O293": [5.0, 4.36, 2.92, 2.93, 2.52, 1.74, 2.19], "Si221–N274": [3.5, 3.51, 3.45, 3.14, 2.65, 1.92, 1.95], "N274–H295": [4.43, 3.86, 2.63, 2.45, 1.03, 1.05, 1.06], "O293–H295": [0.96, 0.98, 1.03, 0.98, 1.55, 2.48, 2.61]}}}, "hydrogen's_vibrations_in_r²SCAN": {"moving_atoms_with_all_others_held": ["H295"], "harmonic_modes_per_cm": {"start": [450, 1025, 3672], "top": [1032, 1482, 2415], "end": [1118, 1204, 2549]}, "note": "The top's unstable mode needs atoms that are held here, so it isn't among these, and the top's zero-point term keeps a mode too many.", "zero_point_energy_to_add_eV": {"barrier": {"H": -0.013, "D": -0.01}, "reverse_barrier": {"H": 0.004, "D": 0.003}, "reaction_energy": {"H": -0.017, "D": -0.012}}}, "rates": {"about": "Estimates as (kT/h) exp(−barrier/kT), with any zero-point term above, and with no entropy or tunnelling. They are for atoms that already lie as at that end, so the supply of a reactant isn't in them. A barrier under 0.15 eV has none, nor has a path with no top between its ends, or an end that is held or that lies over a dip. The isotope ratio is from the harmonic partition functions of the modes above. An error of 0.1 eV is a factor of 18 at 125 °C, and of 6 at 400 °C.", "forward at 125 °C": {"log10_per_second": {"HSE06": -10.3, "HISS": -11.0, "r²SCAN": -11.3, "r²SCAN+rVV10": -11.3, "RPBE": -12.2}, "spread_in_decades": 1.9, "rate_over_that_with_D_for_every_moving_H": 1.3}, "forward at 400 °C": {"log10_per_second": {"HSE06": -0.6, "HISS": -1.0, "r²SCAN": -1.2, "r²SCAN+rVV10": -1.2, "RPBE": -1.7}, "spread_in_decades": 1.1, "rate_over_that_with_D_for_every_moving_H": 1.2}}, "electrons_in_HSE06": {"gap of Al₀.₂₅Ga₀.₇₅N, eV": 3.72, "start": {"iao_charges": {"O293": -0.76, "H294": 0.36, "H295": 0.39, "Si188": 1.49, "N274": -1.08}}, "top": {"iao_charges": {"O293": -0.69, "H294": 0.39, "H295": 0.36, "Si188": 1.49, "N274": -1.07}}, "end": {"iao_charges": {"O293": -0.81, "H294": 0.41, "H295": 0.32, "Si188": 1.57, "N274": -0.93}}}, "ends_in_HSE06": {"start": [{"atom": "O293", "bonds_angstrom": {"H295": 0.96, "H294": 0.971}, "bond_angles_degrees": [108.1]}, {"atom": "H294", "bonds_angstrom": {"O293": 0.971}}, {"atom": "H295", "bonds_angstrom": {"O293": 0.96}}, {"atom": "Si188", "bonds_angstrom": {"N249": 1.705, "N4": 1.727, "N259": 1.761, "N274": 1.829}, "bond_angles_degrees": [102.4, 105.0, 106.3, 109.9, 110.6, 122.3]}, {"atom": "N274", "bonds_angstrom": {"Si187": 1.73, "Si192": 1.744, "Si188": 1.829}, "bond_angles_degrees": [105.0, 124.4, 126.6]}], "end": [{"atom": "O293", "bonds_angstrom": {"H294": 0.973, "Si188": 1.663, "Si192": 2.19}, "bond_angles_degrees": [91.5, 108.0, 149.1]}, {"atom": "H294", "bonds_angstrom": {"O293": 0.973}}, {"atom": "H295", "bonds_angstrom": {"N274": 1.056}}, {"atom": "Si188", "bonds_angstrom": {"O293": 1.663, "N249": 1.683, "N259": 1.684, "N4": 1.699}, "bond_angles_degrees": [98.4, 102.9, 108.9, 112.1, 114.7, 117.6]}, {"atom": "N274", "bonds_angstrom": {"H295": 1.056, "Si192": 1.777, "Si187": 1.797, "Si221": 1.932}, "bond_angles_degrees": [92.6, 93.3, 109.0, 113.2, 118.7, 126.0]}]}, "near_atoms_in_HSE06_angstrom": {"start": {"H295": [0.91, 1.72, -0.36], "O293": [1.38, 2.49, -0.05], "N254": [-1.23, -0.03, -0.5], "H294": [1.21, 3.22, -0.67], "Si192": [-1.63, -1.52, 0.22], "Si190": [-0.9, -0.21, -2.22], "N274": [-0.33, -2.57, -0.29], "Si188": [1.42, -2.46, 0.21], "N288": [0.55, 1.0, -2.56], "N5": [0.79, 0.7, 2.12], "Ga18": [0.28, -1.01, 2.59], "N2": [-1.55, -1.56, 1.94], "N175": [-1.34, 2.49, -1.32], "N259": [2.51, -1.22, -0.41], "N4": [1.53, -2.38, 1.94], "N258": [-0.72, -1.83, -2.87], "H168": [3.54, 1.26, -0.29], "Si187": [-0.88, -3.26, -1.78], "N244": [-3.36, -1.83, -0.3], "H164": [-0.09, 3.77, 0.99], "Si195": [2.88, -1.48, -2.07], "H163": [2.91, 2.94, 1.07], "N249": [2.06, -3.93, -0.36], "Al16": [-1.9, -3.4, 2.46], "Ga20": [3.39, -1.9, 2.51], "N11": [2.97, 2.95, 2.09], "Si220": [1.76, -4.12, -2.04], "N271": [2.89, 3.08, -2.6], "N251": [-2.5, -3.93, -1.69], "N292": [0.13, -4.54, -2.33], "N1": [-0.67, -4.66, 2.06], "Si221": [-3.67, -3.61, -0.3], "N256": [1.13, 5.02, -1.19], "N9": [-3.58, -3.88, 1.58], "Si222": [2.79, 4.9, -2.06], "H172": [-1.95, -5.64, -1.74]}, "top, those over 0.1 Å from the start": {"H295": [0.0, 0.0, 0.0], "O293": [0.94, -0.34, 0.17], "N254": [-1.36, -0.04, -0.53], "H294": [1.5, 0.13, -0.44], "Si188": [1.42, -2.32, 0.19], "N5": [0.77, 0.78, 2.55], "N259": [2.88, -1.48, -0.39], "H168": [3.45, 1.15, -0.31], "Si195": [2.99, -1.57, -2.08], "H163": [2.98, 3.03, 1.0], "N249": [1.95, -3.92, -0.32]}, "end, those over 0.1 Å from the start": {"H295": [-1.08, -3.91, 0.42], "O293": [0.33, -1.78, -0.09], "N254": [-1.36, -0.14, -0.52], "H294": [0.41, -0.81, -0.15], "Si192": [-1.83, -1.64, 0.23], "N274": [-1.63, -3.34, -0.27], "Si188": [1.81, -2.38, 0.39], "N5": [0.83, 0.72, 2.03], "N259": [2.79, -1.24, -0.36], "N4": [1.7, -2.35, 2.08], "H168": [3.49, 1.33, -0.24], "Si187": [-1.14, -3.38, -2.0], "N244": [-3.54, -1.81, -0.36], "H163": [3.0, 3.03, 1.02], "Al16": [-1.93, -3.39, 2.6], "Ga20": [3.52, -1.84, 2.62], "N251": [-2.74, -3.85, -2.27], "Si221": [-3.5, -3.55, -0.7], "N9": [-3.6, -3.85, 1.96], "H172": [-2.04, -5.6, -1.89]}}, "run_times": ["r²SCAN relaxation in our DFT code (292 atoms): 58 s on 16 vCPUs (AMD EPYC).", "r²SCAN single point with a search for lower states in our DFT code, 4 runs (292 to 295 atoms): 137 to 191 s each on 16 vCPUs (AMD EPYC, Intel Xeon).", "sketches of the reaction's routes from a model of springs: 7 s on 2 vCPUs (AMD EPYC).", "searches for saddles and their ends with a learned potential, and not DFT (295 atoms): 52 s on one shared H100.", "search of the reaction's routes with the learned potential PET-MAD (295 atoms): 1,524 s on 16 vCPUs (Intel Xeon).", "r²SCAN single point in our DFT code (295 atoms): 50 s on 16 vCPUs (Intel Xeon).", "r²SCAN relaxation of a reaction's end in our DFT code, 4 runs (295 atoms): 92 to 232 s each on 16 vCPUs (AMD EPYC, Intel Xeon, Intel Xeon 6975P-C).", "r²SCAN elastic band in our DFT code (295 atoms): 2,575 s on 16 vCPUs (AMD EPYC 9755).", "HSE06 relaxation in our DFT code (292 atoms): 342 s on 16 vCPUs (AMD EPYC).", "HSE06 single point with a search for lower states in our DFT code (292 atoms): 37 s on one H200.", "HSE06 relaxation of a reaction's end in our DFT code, 2 runs (295 atoms): 393 to 478 s each on 16 vCPUs (AMD EPYC, Intel Xeon 6975P-C).", "HSE06 elastic band in our DFT code (295 atoms): 149 s on one H100.", "HSE06 single point with a search for lower states in our DFT code, 3 runs (295 atoms): 36 to 38 s each on one H100.", "HISS single point with a search for lower states in our DFT code, 3 runs (295 atoms): 51 to 53 s each on one H100.", "HISS single point with a search for lower states in our DFT code (292 atoms): 59 s on one H200.", "RPBE single point with a search for lower states in our DFT code, 4 runs (292 to 295 atoms): 101 to 298 s each on 16 vCPUs (AMD EPYC, Intel Xeon).", "r²SCAN+rVV10 single point with a search for lower states in our DFT code, 4 runs (292 to 295 atoms): 129 to 381 s each on 16 vCPUs (AMD EPYC, Intel Xeon).", "r²SCAN displacements of hydrogen in our DFT code, 3 runs (295 atoms): 178 to 482 s each on 16 vCPUs (AMD EPYC, Intel Xeon, Intel Xeon 6975P-C)."]}